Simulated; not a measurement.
{"formula": "NbSe2", "space_group": "R-3m", "property": "Bader charges", "method": {"name": "r²SCAN+rVV10, with Bader's analysis of the density", "program": "our DFT code", "known_error": "In our tests on over 100 crystals, our DFT code's and VASP's mean charges of an element differed by 0.01 e in the median, and by about 0.3 e at most, in perchlorates, where our DFT code's match a calculation with all the electrons."}, "notes": ["A Bader charge is not an oxidation state: in a salt it's usually smaller, and in an alloy it also counts how the atoms share the space.", "Our own script averages the atoms' charges, and gives any maximum of the density on a bond between two like atoms of a non-metal or metalloid to those atoms.", "Electrons between the atoms, as in an electride, count as an atom's unless the density has a maximum there."], "values": {"mean_charges_e": {"Nb": 1.59, "Se": -0.79}, "mean_basin_volumes_Å3": {"Nb": 13.4, "Se": 27.1}}, "structure": {"cell": {"a": 3.48, "c": 19.349}, "sites": [["Nb", "3a", 0, 0, 0], ["Se", "6c", 0, 0, 0.2479]], "relaxed_in": "r²SCAN+rVV10", "starting_structure": "a calculated one from the Alexandria database"}, "ground_state": {"method": "r²SCAN+rVV10", "program": "our DFT code", "energy_above_hull_meV_per_atom": 55, "magnetic_order": "none"}, "notes_on_the_results": {"notes": ["The remaining notes are on the crystal's structure and ground state.", "The crystal lies 55 meV per atom above another structure of this formula, a measured one (COD 1539310) in space group P6_3/mmc."]}, "run_times": {"this_property": ["Our DFT code, r²SCAN+rVV10 single point with Bader charges (3 atoms, 3,200 k-points): 21 s on 4 vCPUs (Intel Xeon)."]}}